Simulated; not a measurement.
{"formula": "In3Sn", "space_group": "I4/mmm", "property": "plasma frequency and Fermi velocity", "method": {"name": "r²SCAN", "program": "The DFT code and BoltzTraP2 26.3.1", "known_error": "In our tests on 28 metals, its plasma frequencies missed the measured ones by 13% in the median and were mostly too high, most of all in the magnets Fe and FeSn, at 1.7 and 2.6 times the measured."}, "notes": ["BoltzTraP2 interpolated the bands from 1221 irreducible k-points. The sums over the Fermi surface are at 300 K, without spin–orbit coupling. The plasma frequency is Drude's, unscreened. All electrons are taken to have one mean free path λ, which isn't calculated. Correlations that make electrons heavier are left out.", "The remaining notes are on the crystal's structure and ground state.", "r²SCAN puts grey tin, the reference for Sn, about 0.1 eV per atom too far below white tin, the metal (against the real difference in Mehl et al., arXiv:2010.07168). So a metal's formation energy can be about 0.1 eV too high for each Sn atom, as our fit to measured intermetallics also finds, with a wide scatter. That changes its energy above the hull only where elemental Sn is a competing phase."], "structure": {"cell": {"a": 4.702, "c": 9.628}, "sites": [["In", "2a", 0, 0, 0], ["In", "4d", 0, 0.5, 0.25], ["Sn", "2b", 0, 0, 0.5]], "relaxed_in": "r²SCAN", "starting_structure": "a calculated one from the Alexandria database"}, "values": {"plasma_frequency_eV": 9.34, "rms_fermi_velocity_1e5_m_per_s": 13.8, "resistivity_times_mean_free_path_1e-16_ohm_m2": 8.19, "lowest_plasma_frequency_eV": 8.97, "highest_plasma_frequency_eV": 10.04, "resistivity_times_mean_free_path_along_best_axis_1e-16_ohm_m2": 7.25, "resistivity_times_mean_free_path_along_worst_axis_1e-16_ohm_m2": 8.75}, "ground_state": {"method": "r²SCAN", "program": "dft", "energy_above_hull_meV_per_atom": 76, "magnetic_order": "none"}, "notes_on_the_results": {"notes": ["The plasma frequency is 8.97 eV in the ab plane and 10.04 along c, with a root mean square of 9.34. On their own k-mesh, these sums have 0.47 states per eV and atom at the Fermi level.", "The resistivity times λ is 8.75 × 10⁻¹⁶ Ω m² in the ab plane and 7.25 along c, with a harmonic mean of 8.19."]}, "run_times": {"this_property": ["r²SCAN single point with band energies, 6 runs (4 atoms, 400 k-points): from 10 s (bands at 84 k-points) to 26 s (bands at 320 k-points) on 4 vCPUs (Intel Xeon), summing to 1.8 min.", "r²SCAN single point with band energies (4 atoms, 400 k-points, bands at 1,221 k-points): 11 s on 16 vCPUs (Intel Xeon).", "BoltzTraP2, band interpolation and Boltzmann transport, 4 runs (4 atoms, 5 bands): from 9 s (84 irreducible k-points) to 18 s (1,221 irreducible k-points) on 4 vCPUs (AMD EPYC), summing to 53 s.", "Together these used 14 vCPU-minutes."]}}